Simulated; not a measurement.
{"formula": "KTlSe", "space_group": "P2_1/m", "property": "electric field gradients and quadrupole couplings", "method": {"name": "r²SCAN+rVV10", "program": "dft", "known_error": "In our tests on 74 crystals, 83 quadrupole couplings of various elements lay typically 10% from the measured ones, and within 25% four times in five, though small ones can be far off."}, "notes": ["The gradients are for atoms at rest. Vzz is the tensor's principal value of largest size. A coupling is the size of eQVzz/h, for the isotope's tabulated quadrupole moment Q (Stone, IAEA, INDC(NDS)-0833, 2021).", "Spin–orbit coupling is left out, which can move the gradients at and beside Tl. In our tests it moved some heavy elements' by next to nothing, and Bi's in Bi₂Se₃ by over half.", "We haven't compared a gradient at Tl with measurement, so the known error doesn't cover it.", "The remaining notes are on the crystal's structure and ground state.", "The gap in r²SCAN+rVV10 is typically 20 to 30% too narrow, by our tests.", "With spin–orbit coupling a gap in r²SCAN+rVV10 is usually too narrow, so it needn't be nearer the real one than the gap without."], "structure": {"cell": {"a": 6.293, "b": 4.579, "c": 7.654, "beta": 113.88}, "sites": [["K", "2e", 0.2113, 0.25, 0.4018], ["Tl", "2e", 0.2161, 0.25, 0.9247], ["Se", "2e", 0.6452, 0.25, 0.2698]], "relaxed_in": "r²SCAN+rVV10", "starting_structure": "a calculated one from the Open Quantum Materials Database"}, "values": {"sites": {"K": {"Vzz_1e21_V_per_m2": -1.21, "asymmetry": 0.42, "Vzz_axis": "along a", "isotope": "39K", "quadrupole_coupling_size_MHz": 1.77, "highest_NQR_line_MHz": 0.911}, "Tl": {"Vzz_1e21_V_per_m2": -11.5, "asymmetry": 0.26}, "Se": {"Vzz_1e21_V_per_m2": -6.08, "asymmetry": 0.58}}}, "ground_state": {"method": "r²SCAN+rVV10", "program": "dft", "energy_above_hull_meV_per_atom": 0, "magnetic_order": "none"}, "run_times": {"this_property": ["r²SCAN+rVV10 single point with electric field gradients (6 atoms, 200 k-points): 14 s on 4 vCPUs (AMD EPYC)."]}}